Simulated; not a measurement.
{"formula": "K2AgF4", "space_group": "P2_1/c", "property": "Bader charges", "method": {"name": "r²SCAN, with Bader's analysis of the density", "program": "our DFT code", "known_error": "In our tests on over 100 crystals, our DFT code's and VASP's mean charges of an element differed by 0.01 e in the median, and by about 0.3 e at most, in perchlorates, where our DFT code's match a calculation with all the electrons."}, "notes": ["A Bader charge is not an oxidation state: in a salt it's usually smaller, and in an alloy it also counts how the atoms share the space.", "Our own script averages the atoms' charges, and gives any maximum of the density on a bond between two like atoms of a non-metal or metalloid to those atoms.", "The remaining notes are on the crystal's structure and ground state.", "r²SCAN can choose the wrong magnetic order, or give one to a crystal that really has none."], "caution": "The crystal's structure or ground state is in some doubt; see the notes after the results.", "structure": {"cell": {"a": 3.75, "b": 10.12, "c": 6.388, "beta": 91.57}, "sites": [["K", "4e", 0.4829, 0.1822, 0.5827], ["Ag", "2a", 0, 0, 0], ["F", "4e", 0.0136, 0.6904, 0.6271], ["F", "4e", 0.4072, 0.0536, 0.2198]], "relaxed_in": "r²SCAN", "starting_structure": "a calculated one from the Materials Project"}, "values": {"mean_charges_e": {"K": 0.89, "Ag": 1.21, "F": -0.75}, "mean_basin_volumes_Å3": {"K": 18.7, "Ag": 16.9, "F": 15.9}}, "ground_state": {"method": "r²SCAN", "program": "our DFT code", "energy_above_hull_meV_per_atom": 0, "magnetic_order": "ferromagnetic", "kind_of_order_is_decided_in_this_method": false}, "notes_on_the_results": {"notes": ["The basins leave out 3% of the cell, where the density is under 0.001 electrons per bohr³.", "The remaining notes are on the crystal's structure and ground state.", "The magnetic order is undecided, since the lowest states are too close to rank with confidence.", "The gap depends on the order: in r²SCAN and on the same k-points, another state, with opposed spins and no net moment, has a gap that is 0.06 eV wider.", "Without a U, the gap in r²SCAN of a compound with moments on an open d shell can be several times too narrow."]}, "run_times": {"this_property": ["Our DFT code, r²SCAN single point with Bader charges (14 atoms, 168 k-points, spin-polarised): 27 s on 16 vCPUs (AMD EPYC)."]}}